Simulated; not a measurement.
{"formula": "KC15O5NH10", "space_group": "P2_1", "property": "a calculation that gave no result", "of": {"calculation": "a switching path"}, "method": {"name": "a switching path, for the crystal as relaxed in r²SCAN+rVV10", "program": "The DFT code for the ground state"}, "notes": ["The remaining notes are on the crystal's structure and ground state.", "The gap in r²SCAN+rVV10 is typically 20 to 30% too narrow, by our tests."], "structure": {"cell": {"a": 8.67, "b": 6.501, "c": 11.092, "beta": 99.76}, "sites": [["K", "2a", 0.0807, -0.006, 0.1136], ["C", "2a", 0.0626, 0.4872, 0.3282], ["C", "2a", 0.0664, 0.4833, 0.455], ["C", "2a", 0.2001, 0.484, 0.2814], ["C", "2a", 0.2078, 0.4695, 0.6672], ["C", "2a", 0.2072, 0.4781, 0.5349], ["C", "2a", 0.2588, 0.2749, 0.9089], ["C", "2a", 0.3373, 0.6584, 0.9416], ["C", "2a", 0.346, 0.4805, 0.3605], ["C", "2a", 0.349, 0.4788, 0.489], ["C", "2a", 0.3577, 0.4567, 0.8765], ["C", "2a", 0.3681, 0.9771, 0.4764], ["C", "2a", 0.3705, 0.9795, 0.6031], ["C", "2a", 0.4934, 0.4773, 0.5696], ["C", "2a", 0.4897, 0.4813, 0.3169], ["C", "2a", 0.4968, 0.4753, 0.7023], ["O", "2a", 0.0873, 0.4568, 0.7103], ["O", "2a", 0.1808, 0.3001, 0.9928], ["O", "2a", 0.1872, 0.7495, 0.9168], ["O", "2a", 0.2729, 0.1104, 0.8517], ["O", "2a", 0.3803, 0.9735, 0.2243], ["N", "2a", 0.3531, 0.4741, 0.7438], ["H", "2a", 0.0406, 0.9842, 0.5068], ["H", "2a", 0.0488, 0.995, 0.7329], ["H", "2a", 0.1984, 0.482, 0.1831], ["H", "2a", 0.2064, 0.8934, 0.8917], ["H", "2a", 0.2581, 0.9757, 0.4129], ["H", "2a", 0.2628, 0.9833, 0.6401], ["H", "2a", 0.3688, 0.6252, 0.0397], ["H", "2a", 0.4244, 0.7666, 0.9177], ["H", "2a", 0.4787, 0.4126, 0.9111], ["H", "2a", 0.4902, 0.487, 0.2193]], "relaxed_in": "r²SCAN+rVV10", "starting_structure": "a measured one from the Crystallography Open Database"}, "ground_state": {"method": "r²SCAN+rVV10", "program": "dft", "energy_above_hull_meV_per_atom": 175, "magnetic_order": "none"}, "notes_on_the_results": {"notes": ["The polarisation would be the change from a reference, a non-polar structure halfway to the reversed crystal, and each near one that DFT was given couldn't be relaxed, or changed too far as it relaxed. The search went on to far references, which take a large shear, or a shift of over 1.2 Å for some atom or 0.56 Å as a root mean square. A far one, in space group C222_1, lies 638 meV per atom above the crystal. It gives no polarisation, since it has no gap, or one under 0.15 eV, in r²SCAN+rVV10 (whose gaps are usually too narrow). Of three far references that were found, DFT was given only the nearest two."]}, "run_times": {"this_calculation": ["r²SCAN+rVV10 relaxation, unconverged, 3 runs (64 atoms): from 52 s (18 k-points, 30 steps) to 1.9 min (16 k-points, 30 steps) on 16 vCPUs (AMD EPYC), summing to 4.6 min.", "r²SCAN+rVV10 relaxation, 12 runs (64 atoms): from 12 s (18 k-points, 2 steps) to 2.8 min (144 k-points, 11 steps) on 16 vCPUs (AMD EPYC), summing to 12 min.", "The learned potential PET-OMat, screening of polarisation-switching paths (64 atoms, 3 paths): 3.3 min on 4 vCPUs (AMD EPYC).", "Together these used 4.7 vCPU-hours."]}}